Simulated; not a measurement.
{"formula": "SrMgCoF6", "space_group": "P-31c", "property": "lattice thermal conductivity", "of": {"temperature_K": 300}, "method": {"name": "the phonons' Boltzmann equation with three-phonon, four-phonon and isotope scattering but none by spins, and wave-like tunnelling between branches, on forces from r²SCAN+U", "program": "The DFT code, phono3py 4.13 and FourPhonon 1.3, with our own scripts for the force constants", "known_error": "In our test of r²SCAN near 300 K on 44 crystals that are bonded in three dimensions, it lay typically 13% above single crystals' measured values and 50% above polycrystals', and one in ten was off by a factor of 2. None of those was a metal or a magnet, or held hydrogen."}, "notes": ["The crystal is taken as perfectly ordered, and any mixing of its elements on one kind of site, as in a solid solution, would usually lower the conductivity, and greatly if their masses differ widely.", "The conductivity is a mean over directions, for the perfect lattice as it is at 0 K, whether or not that survives to this temperature.", "The force constants were fitted to the forces in 78 randomly displaced supercells, with Born charges found by perturbation theory with PBEsol+U, on the crystal as relaxed in that, with a U of 3.32 eV on Co.", "The forces are those of the ferromagnetic state that was calculated, at 0 K. Heat that the spins carry is left out, and so is their scattering of phonons. That scattering would lower the lattice's part, above all where the spins are disordered. In our test at 300 K, MnF₂, MnO and MnTe, and NiO and Fe₂O₃ with a U, came out at 0.7 to 1.4 times their measured conductivities, but Cr₂O₃ at 3.4 times.", "The strongest bonds set the cubic forces' share, which says little of a loosely held atom.", "The carriers' medians are weighted by the heat that each mode carries, and that of the free path needn't be the product of the other two. These medians follow whichever modes still carry the heat, so more scattering can raise them.", "Branches are counted from the lowest at each wavevector.", "The phonons' mesh has 405 wavevectors, and a listed mode's share of the heat is that of all its equivalent wavevectors together. The modes nearest Γ also stand for the longer waves that the mesh misses, so their shares, and those of the lowest frequencies, depend on the mesh.", "Tunnelling between branches is in the conductivity, and is left out of the shares of the heat and of the medians.", "The heat capacity and the diffusivity too are the vibrations' alone.", "Wavevectors q are in the reciprocal axes of the conventional cell.", "The remaining notes are on the crystal's structure and ground state.", "In our tests on five chlorides and bromides, the gap in r²SCAN with a U was up to 1.5 eV too narrow. We have tested no fluoride, whose gap may be several eV too narrow.", "r²SCAN+U can choose the wrong magnetic order, or give one to a crystal that really has none."], "caution": "Some of these results are doubtful; see the notes after them.", "structure": {"cell": {"a": 5.3, "c": 10.347}, "sites": [["Sr", "2b", 0, 0, 0], ["Mg", "2c", "1/3", "2/3", 0.25], ["Co", "2d", "2/3", "1/3", 0.25], ["F", "12i", 0.0083, 0.3667, 0.1446]], "relaxed_in": "r²SCAN+U (U = 2.3 eV on Co)", "starting_structure": "a calculated one from the Alexandria database"}, "values": {"conductivity_W_per_m_K": 4.0, "conductivity_by_axis_W_per_m_K": {"a": 4.3, "b": 4.3, "c": 3.4}, "isotopically_pure_conductivity_W_per_m_K": 4.0, "conductivity_in_100_nm_grains_W_per_m_K": 3.1, "conductivity_by_axis_within_one_100_nm_grain_W_per_m_K": {"a": 3.3, "b": 3.3, "c": 2.7}, "frequency_below_which_heat_is_carried_in_100_nm_grains_cm-1": {"50%": 64, "90%": 164}, "percent_of_heat_by_the_lowest_three_branches_in_100_nm_grains": 56, "lattice_thermal_diffusivity_mm2_per_s": 1.6, "isochoric_heat_capacity_MJ_per_m3_K": 2.54, "heat_carriers": {"median_free_path_nm": 21, "median_speed_km_per_s": 2.7, "median_lifetime_ps": 6.9, "percent_of_heat_capacity_that_carries_half_the_heat": 0.92}, "frequency_below_which_heat_is_carried_cm-1": {"50%": 56, "90%": 139}, "percent_of_heat_by_frequency_cm-1": {"0 to 25": 4, "25 to 50": 38, "50 to 75": 25, "75 to 100": 14, "100 to 125": 5, "125 to 150": 4, "150 to 175": 3, "175 to 200": 1, "200 to 225": 1, "over 225": 4}, "percent_of_heat_by_branch": {"1": 21, "2": 23, "3": 21, "4": 8, "5": 6, "6": 2, "7 to 54": 19}, "modes_that_carry_the_most_heat": [{"branch": 3, "at": "q = (1/9, 0, 0)", "equivalent_wavevectors": 6, "frequency_cm-1": 45, "speed_km_per_s": 5.5, "lifetime_ps": 17, "percent_of_heat": 6.7}, {"branch": 1, "at": "q = (1/9, 0, 1/5)", "equivalent_wavevectors": 12, "frequency_cm-1": 25, "speed_km_per_s": 2.7, "lifetime_ps": 41, "percent_of_heat": 6.5}, {"branch": 2, "at": "q = (1/9, 0, 1/5)", "equivalent_wavevectors": 12, "frequency_cm-1": 30, "speed_km_per_s": 3.5, "lifetime_ps": 20, "percent_of_heat": 5.2}, {"branch": 3, "at": "q = (1/9, 0, 1/5)", "equivalent_wavevectors": 12, "frequency_cm-1": 57, "speed_km_per_s": 5.1, "lifetime_ps": 8.8, "percent_of_heat": 4.9}, {"branch": 2, "at": "q = (1/9, 0, 0)", "equivalent_wavevectors": 6, "frequency_cm-1": 29, "speed_km_per_s": 3.5, "lifetime_ps": 27, "percent_of_heat": 4.4}, {"branch": 2, "at": "q = (2/9, 0, 1/5)", "equivalent_wavevectors": 12, "frequency_cm-1": 54, "speed_km_per_s": 3.6, "lifetime_ps": 10.0, "percent_of_heat": 2.2}, {"branch": 3, "at": "q = (0, 0, 1/5)", "equivalent_wavevectors": 2, "frequency_cm-1": 31, "speed_km_per_s": 4.6, "lifetime_ps": 26, "percent_of_heat": 2.0}, {"branch": 1, "at": "q = (1/9, 0, 0)", "equivalent_wavevectors": 6, "frequency_cm-1": 19, "speed_km_per_s": 2.1, "lifetime_ps": 33, "percent_of_heat": 2.0}], "heat_capacity_weighted_anharmonic_linewidth_percent_of_frequency": 2.8, "cubic_forces_at_classical_thermal_displacements_percent_of_harmonic": 22, "four_phonon_percent_of_heat_carrying_phonons_scattering": 9, "tunnelling_percent_of_conductivity": 12}, "ground_state": {"method": "r²SCAN+U", "program": "dft", "energy_above_hull_meV_per_atom": 25, "magnetic_order": "ferromagnetic", "kind_of_order_is_decided_in_this_method": false}, "notes_on_the_results": {"notes": ["The conductivity would be 10% higher without four-phonon scattering, and unchanged in the relaxation-time approximation.", "Our own correction for the longest sound waves, which phono3py's mesh samples poorly, gives 12% of the conductivity.", "The grains' walls are taken to scatter every phonon. The conductivity in grains includes 0.46 W/(m K) of tunnelling, which was calculated again with the walls' scattering added to the modes' widths. The values by axis within one grain include tunnelling.", "Tunnelling isn't calculated again for the mean values without four-phonon scattering and with one isotope of each element, but is held at 0.46 W/(m K).", "By the fitted force constants, the lowest optical mode at Γ is 87 cm⁻¹, moving the atoms mostly perpendicular to c, with 59% of its kinetic energy on F, 31% on Co and 11% on Mg; and the lowest mode of the waves that double the cell, at M, is 32 cm⁻¹, moving the atoms mostly perpendicular to c, with 47% of its kinetic energy on Sr, 33% on F and 15% on Co. Under 40 cm⁻¹ the fit can be off by tens of cm⁻¹, and can hide a weak instability. A mode can be low because its atoms are heavy, so these shares needn't show which atom is held most loosely.", "A separate calculation of its harmonic spectrum, by frozen waves, found no imaginary mode at its own wavevectors.", "The remaining notes are on the crystal's structure and ground state.", "The magnetic order is undecided, since the lowest states are too close to rank with confidence."]}, "run_times": {"this_property": ["Drawing of randomly displaced supercells: 2 s on 4 vCPUs (AMD EPYC).", "r²SCAN+U single point, 82 runs (spin-polarised): from 17 s (54 atoms, 6 k-points) to 74 s (72 atoms, 2×2×2 k-mesh) on 16 vCPUs (AMD EPYC), summing to 59 min.", "PBEsol+U single point, 5 runs (18 atoms, spin-polarised): from 8 s (32 k-points, light settings) to 22 s (196 k-points) on 4 vCPUs (AMD EPYC), summing to 61 s.", "PBEsol+U search for the lowest filling of the orbitals, 2 runs (18 atoms, 12 k-points, spin-polarised, light settings): 5 to 44 s each on 4 vCPUs (AMD EPYC).", "PBEsol+U relaxation (18 atoms, 48 k-points, spin-polarised, 5 steps): 21 s on 4 vCPUs (AMD EPYC).", "PBEsol+U single point with band energies (18 atoms, 196 k-points, bands at 36 k-points, spin-polarised): 12 s on 16 vCPUs (AMD EPYC).", "PBEsol+U single point with band energies (18 atoms, 196 k-points, bands at 9 k-points, spin-polarised): 22 s on 4 vCPUs (AMD EPYC).", "PBEsol+U DFPT permittivity and Born charges with their ground state (18 atoms, 48 k-points, spin-polarised): 98 s on 16 vCPUs (AMD EPYC).", "phono3py and FourPhonon, phonon Boltzmann transport with three-phonon scattering and randomly sampled four-phonon processes, after a fit of force constants to given forces (18 atoms, 405 three-phonon q-points): 3.3 min on 16 vCPUs (AMD EPYC).", "Together these used 17 vCPU-hours."]}}